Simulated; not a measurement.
{"formula": "Sr2MnSnO6", "space_group": "P4/mmm", "property": "band gap", "method": {"name": "HSE06, without phonons or spin–orbit coupling, but for the values that name the coupling", "program": "dft", "known_error": "In our tests on 44 magnetic insulators of 3d metals, HSE06 missed the measured gap, mostly an edge of absorption, by 0.7 eV on average, and was usually too wide."}, "notes": ["Whether the gap is direct is judged in the zone of the magnetic cell, which is twice as large as the crystal's primitive cell and folds its bands.", "That is with the moments along c, and is only an estimate, since a magnet's band edges may be other states in the two methods.", "The remaining notes are on the crystal's structure and ground state.", "r²SCAN+U can choose the wrong magnetic order, or give one to a crystal that really has none."], "caution": "The crystal's structure or ground state is in some doubt; see the notes after the results.", "values": {"band_gap_eV": 1.68, "gap_type": "direct", "least_direct_gap_eV": 1.68, "band_gap_with_spin_orbit_eV": 1.67, "sizes_of_the_largest_moments_within_atomic_spheres_μB": {"Mn": 2.59}}, "structure": {"cell": {"a": 3.942, "c": 7.879}, "sites": [["Sr", "2g", 0, 0, 0.2349], ["Mn", "1c", 0.5, 0.5, 0], ["Sn", "1d", 0.5, 0.5, 0.5], ["O", "2e", 0, 0.5, 0.5], ["O", "2f", 0, 0.5, 0], ["O", "2h", 0.5, 0.5, 0.2367]], "relaxed_in": "r²SCAN+U (U = 1.7 eV on Mn)", "starting_structure": "a calculated one from the Alexandria database"}, "ground_state": {"method": "r²SCAN+U", "program": "dft", "energy_above_hull_meV_per_atom": 62, "band_gap_eV": 0.62, "band_gap_with_spin_orbit_eV": 0.61, "magnetic_order": "antiferromagnetic"}, "notes_on_the_results": {"notes": ["The gap with spin–orbit coupling is HSE06's, less the 0.01 eV that the coupling takes from the gap in r²SCAN+U on this structure.", "The remaining notes are on the crystal's structure and ground state.", "Another structure of this formula, one from the Materials Project in space group Fm-3m, lies 20 meV per atom below the crystal."]}, "run_times": {"this_property": ["HSE06 single point with band energies (20 atoms, 32 k-points, bands at 2 k-points, spin-polarised): 46 s on 16 vCPUs (AMD EPYC)."]}}